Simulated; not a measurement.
{"formula": "CrBe2", "space_group": "P6_3/mmc", "property": "electronic permittivity and Born charges", "method": {"name": "HSE06 perturbation theory, with the ions held, on the structure from r²SCAN, in its magnetic order", "program": "dft", "known_error": "In our tests of HSE06 on 15 magnetic insulators, beside four in which it gave no value or didn't finish, the electronic permittivity was typically 6% from the measured one, and no crystal's mean error was much over 10%, except in two compounds of Eu, whose values were 20 and 51% too high."}, "notes": ["The indices and the reflectance, at normal incidence, hold well below the gap and above the vibrations, and the polarisability is by Clausius and Mossotti's relation. A single permittivity is a mean over directions, and the single index and the reflectance follow from the mean electronic permittivity. The principal indices are listed lowest first, and the birefringence is their spread.", "Tensors have x along a and y in the plane of a and b, and a Born tensor is that of the atom at its site's listed position, with a row for each direction of the field. An element's sites are numbered in the structure's order.", "The structure's stability wasn't tested in HSE06.", "The remaining notes are on the crystal's structure and ground state.", "A real form can lie above another if it is made at high pressure or temperature. DFT can also misrank two forms, as r²SCAN puts rutile above anatase, and hcp Co above bcc.", "r²SCAN puts the magnetic metals Cr, Fe and Co too low in energy beside many of their compounds, so one that has been made can seem unstable, most of all where that element is among its competing phases.", "In an intermetallic compound, boride, carbide or silicide of a transition metal, the gap in r²SCAN can be too wide as well as too narrow.", "r²SCAN can choose the wrong magnetic order, or give one to a crystal that really has none."], "caution": "Some of these results are doubtful; see the notes after them.", "structure": {"cell": {"a": 4.307, "c": 7.08}, "sites": [["Cr", "4f", "1/3", "2/3", 0.0646], ["Be", "2a", 0, 0, 0], ["Be", "6h", 0.8318, 0.6636, 0.25]], "relaxed_in": "r²SCAN", "starting_structure": "a calculated one from the Materials Project"}, "values": {"electronic_permittivity": 20.6, "refractive_index": 4.54, "principal_refractive_indices": [4.383, 4.619, 4.619], "birefringence": 0.236, "reflectance_below_the_gap": 0.408, "electronic_polarisability_Å3_per_formula_unit": 5.89, "electronic_permittivity_tensor": [[21.3, 0, 0], [0, 21.3, 0], [0, 0, 19.2]], "born_charges_e": [{"site": "Cr", "mean": -1.22, "tensor": [[-1.04, 0, 0], [0, -1.04, 0], [0, 0, -1.57]]}, {"site": "Be1", "mean": 0.64, "tensor": [[0.24, 0, 0], [0, 0.24, 0], [0, 0, 1.44]]}, {"site": "Be2", "mean": 0.6, "tensor": [[0.12, 0, 0], [0, 1.11, 0], [0, 0, 0.57]]}]}, "ground_state": {"method": "r²SCAN", "program": "dft", "energy_above_hull_meV_per_atom": 12, "magnetic_order": "antiferromagnetic"}, "notes_on_the_results": {"notes": ["Where the gap without exact exchange is narrow or closed, as it is here, HSE06's electronic permittivity can be far off.", "The remaining notes are on the crystal's structure and ground state.", "The crystal lies 12 meV per atom above another structure of this formula, one from our own calculations in space group Fd-3m."]}, "run_times": {"this_property": ["HSE06 single point (12 atoms, 75 k-points, spin-polarised): 28 s on 16 vCPUs (AMD EPYC).", "HSE06 DFPT permittivity and Born charges with their ground state (12 atoms, 75 k-points, further k-points of its own for the field's response, spin-polarised): 3.6 min on 16 vCPUs (AMD EPYC).", "Together these used 66 vCPU-minutes."]}}